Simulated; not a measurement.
{"formula": "K4Os2OCl10", "space_group": "I4/mmm", "property": "spin–orbit splittings at the band edges", "method": {"name": "r²SCAN with spin–orbit coupling", "program": "dft", "known_error": "In our tests on 11 semiconductors with no atom heavier than tellurium, r²SCAN's split-off energies were typically 5% under the measured ones (in Carrier and Wei, arXiv:cond-mat/0403409), while its gaps are usually too narrow, and its spin splittings have had only one test against measurement (Sakano et al., arXiv:1205.3005)."}, "notes": ["The bands, and so the gap, were made self-consistent with spin–orbit coupling, with no atom moved.", "The crystal has an inversion, which with time reversal keeps every level twofold, so no band's spins are split.", "Coordinates of k are in the reciprocal axes of the conventional cell.", "The remaining notes are on the crystal's structure and ground state.", "With spin–orbit coupling a gap in r²SCAN+rVV10 is usually too narrow, so it needn't be nearer the real one than the gap without."], "caution": "The crystal's structure or ground state is in some doubt; see the notes after the results.", "values": {"r²SCAN_gap_without_the_coupling_eV": 0.9, "r²SCAN_gap_with_the_coupling_eV": 0.61, "valence_top_at": "zone-boundary point k = (0.5, 0.5, 0)", "conduction_bottom_at": "zone-boundary point k = (0, 0, 1)", "valence_spin_splitting_meV": 0, "valence_spin_splitting_coefficient_α_eV_Å": 0, "conduction_spin_splitting_meV": 0, "conduction_spin_splitting_coefficient_α_eV_Å": 0}, "structure": {"cell": {"a": 7.061, "c": 16.916}, "sites": [["K", "4c", 0, 0.5, 0], ["K", "4d", 0, 0.5, 0.25], ["Os", "4e", 0, 0, 0.1063], ["O", "2a", 0, 0, 0], ["Cl", "4e", 0, 0, 0.2439], ["Cl", "16m", 0.238, 0.238, 0.114]], "relaxed_in": "r²SCAN+rVV10", "starting_structure": "a guess, made by putting other elements into another crystal's structure, and relaxing or resizing it with learned potentials"}, "ground_state": {"method": "r²SCAN+rVV10", "program": "dft", "energy_above_hull_meV_per_atom": 0, "magnetic_order": "none"}, "notes_on_the_results": {"notes": ["Without the coupling, neither edge is a threefold level that lies clear of the other bands, so no split-off energy is given.", "The remaining notes are on the crystal's structure and ground state.", "At its size, the gap in r²SCAN+rVV10 is typically 20 to 40% too narrow, by our tests, and can be under half the real one."]}, "run_times": {"this_property": ["r²SCAN single point, 2 runs (17 atoms): 8 s (32 k-points) and 18 s (147 k-points) on 4 vCPUs (AMD EPYC).", "r²SCAN single point with band energies (17 atoms, 75 k-points, bands at 35 k-points): 9 s on 16 vCPUs (AMD EPYC).", "r²SCAN single point with band energies (17 atoms, 75 k-points, bands at 11 k-points): 16 s on 4 vCPUs (AMD EPYC).", "r²SCAN+SOC single point with band energies (17 atoms, 32 k-points, with a search for the band edges over many further k-points): 24 s on 16 vCPUs (AMD EPYC).", "Together these used 12 vCPU-minutes."]}}